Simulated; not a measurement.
{"formula": "HfFeCo2B", "space_group": "P4/mmm", "property": "Bader charges", "method": {"name": "r²SCAN, with Bader's analysis of the density", "program": "our DFT code", "known_error": "In our tests on over 100 crystals, our DFT code's and VASP's mean charges of an element differed by 0.01 e in the median, and by about 0.3 e at most, in perchlorates, where our DFT code's match a calculation with all the electrons."}, "notes": ["A Bader charge is not an oxidation state: in a salt it's usually smaller, and in an alloy it also counts how the atoms share the space.", "Our own script averages the atoms' charges, and gives any maximum of the density on a bond between two like atoms of a non-metal or metalloid to those atoms.", "Electrons between the atoms, as in an electride, count as an atom's unless the density has a maximum there.", "The values leave out spin–orbit coupling.", "The remaining notes are on the crystal's structure and ground state.", "r²SCAN puts the magnetic metals Cr, Fe and Co too low in energy beside many of their compounds, so one that has been made can seem unstable, most of all where that element is among its competing phases.", "r²SCAN can give a metal moments that are too large, or that the real one lacks, and can choose the wrong order."], "caution": "The crystal's structure or ground state is in some doubt; see the notes after the results.", "structure": {"cell": {"a": 3.825, "c": 3.877}, "sites": [["Hf", "1a", 0, 0, 0], ["Fe", "1c", 0.5, 0.5, 0], ["Co", "2e", 0, 0.5, 0.5], ["B", "1d", 0.5, 0.5, 0.5]], "relaxed_in": "r²SCAN", "starting_structure": "a calculated one from the Alexandria database"}, "values": {"mean_charges_e": {"Hf": 1.68, "Fe": -0.2, "Co": -0.44, "B": -0.61}, "mean_basin_volumes_Å3": {"Hf": 12.6, "Fe": 12.0, "Co": 12.3, "B": 7.5}}, "ground_state": {"method": "r²SCAN", "program": "our DFT code", "energy_above_hull_meV_per_atom": 269, "magnetic_order": "ferromagnetic", "kind_of_order_is_decided_in_this_method": false}, "notes_on_the_results": {"notes": ["The remaining notes are on the crystal's structure and ground state.", "The magnetic order is undecided, since the lowest states are too close to rank with confidence."]}, "run_times": {"this_property": ["Our DFT code, r²SCAN single point with Bader charges (5 atoms, 1,568 k-points, spin-polarised): 6.6 min on 4 vCPUs (Intel Xeon)."]}}